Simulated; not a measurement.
{"formula": "CoCl2", "space_group": "R-3m", "property": "relaxed structure and ground state", "method": {"name": "revPBE+D3", "program": "dft", "in_general": "The crystal is relaxed with density functional theory in a plane-wave PAW code, using revPBE+D3, with spin. That is revPBE, a GGA functional, with the D3(BJ) correction for dispersion forces. DFT starts from a learned potential's guess (PET-MAD or PET-OMat) where that lies near the starting structure, and from the starting structure too where the guess goes far. A few collinear magnetic orders are tried wherever a moment survives, and the relaxation keeps the starting symmetry unless such an order lowers it. All this is at 0 K, for perfectly ordered crystals, without zero-point energy, spin–orbit coupling or a Hubbard U."}, "caution": "Some of these results are doubtful; see the notes after them.", "values": {"volume_Å3_per_atom": 19.97, "density_g_per_cm3": 3.6, "formation_energy_eV_per_atom": -0.698, "band_gap_eV": 0.44, "least_direct_gap_eV": 0.48, "magnetic_order": "antiferromagnetic", "net_spin_moment_μB_per_formula_unit": 0.0, "largest_atomic_spin_moment_μB": 2.51}, "structure": {"cell": {"a": 3.498, "c": 16.962}, "sites": [["Co", "3a", 0, 0, 0], ["Cl", "6c", 0, 0, 0.2543]], "relaxed_in": "revPBE+D3", "starting_structure": "a measured one from the Crystallography Open Database", "before_relaxation": {"space_group": "R-3m", "cell": {"a": 3.543, "c": 17.431}, "sites": [["Co", "3a", 0, 0, 0], ["Cl", "6c", 0, 0, 0.25]]}}, "measured": ["Measured at an unlisted temperature: a = 3.543 Å and c = 17.431 Å (Zeitschrift für Kristallographie 88, 136, 1934; COD 1011293). Cells that old were often given in kX units, and so may be 0.2% too short. The relaxed volume is 5.2% smaller. In the measured cell, the relaxed fractional coordinates put every atom within 0.08 Å of its measured place."], "notes_on_the_results": {"notes": ["Relaxed CoCl₂: space group R-3m, 3 atoms in the primitive cell, 19.97 Å³ per atom, 3.60 g/cm³", "Neighbours: Co has 6 Cl at 2.42 Å [CoCl₆ octahedron]. Cl has 3 Co at 2.42 Å. The shortest Co–Co distance is 3.50 Å.", "The strongest bonds, judged by their lengths, form layers, and the shortest contact between those is Cl–Cl at 3.59 Å.", "DFT ends in this structure both from the starting structure and from a learned potential's guess.", "Formation energy: −0.698 eV per atom, from ferromagnetic hcp Co (space group P6_3/mmc) and Cl₂ molecules.", "D3's coefficients for Co aren't steady in this crystal. As its lengths go from 85% to 102%, their change moves D3's energy by 57 meV per atom, by the program s-dftd3. In our tests of HSE06+D3, crystals in which it moved by over 8 meV per atom typically came out 2% larger in volume than in r²SCAN+rVV10, and others 3% smaller. So this cell and its energy may be false.", "Magnetism: antiferromagnetic, with no net moment. Spins are parallel out to 3.50 Å, and opposed in all of the Co–Co pairs at 6.00 Å and in none at 6.06 Å. The spins form alternating (001) layers, 5.7 Å apart. The moments within atomic spheres, whose radii are about 0.4 of each atom's shortest bond and so grow with it, are Co ±2.51, Cl ±0.17 μB.", "This is the lowest state found from eight collinear starts. On the structure relaxed from parallel spins, rougher runs with fewer k-points give the states these energies in meV per Co, by the share of Co–Co pairs that are opposed: this order (none at 3.50 Å, all at 6.02 Å and none at 6.06 Å), −4.7; parallel, 0; 1/3 at 3.50 Å, 5/6 at 6.02 Å and 2/3 at 6.06 Å, +2.3; 2/3 at 3.50 Å, 1/3 at 6.02 Å and 1/3 at 6.06 Å, +11.7. With each relaxed and with the full k-points, this state lies 4.8 meV per Co below parallel spins. The list leaves out further states, from +12.8 up.", "Band gap (revPBE+D3): 0.44 eV, indirect. The least direct gap is 0.48 eV. That is in the zone of the magnetic cell, which is twice as large as the crystal's primitive cell and folds its bands."], "on_the_method": {"caveats": ["D3's coefficients for Co aren't steady in this crystal. As its lengths go from 85% to 102%, their change moves D3's energy by 57 meV per atom, by the program s-dftd3. In our tests of HSE06+D3, crystals in which it moved by over 8 meV per atom typically came out 2% larger in volume than in r²SCAN+rVV10, and others 3% smaller. So this cell and its energy may be false.", "D3's coefficients change steeply with this crystal's size, which may have given it a false cell, energy, modulus or magnetic order."]}}, "run_times": {"this_calculation": ["revPBE+D3 single point, 13 runs: from 2 s (3 atoms, 196 k-points, light settings) to 28 s (6 atoms, 128 k-points, spin-polarised, light settings) on 4 vCPUs (Intel Xeon), summing to 2.4 min.", "revPBE+D3 relaxation, 5 runs (spin-polarised): from 5 s (3 atoms, 320 k-points, 2 steps) to 36 s (6 atoms, 392 k-points, 6 steps) on 4 vCPUs (Intel Xeon), summing to 90 s.", "revPBE+D3 single point with band energies, 3 runs (6 atoms, 392 k-points, spin-polarised): from 20 s (bands at 112 k-points) to 22 s (bands at 21 k-points) on 4 vCPUs (Intel Xeon), summing to 63 s.", "s-dftd3, D3 dispersion energies at several volumes (3 atoms): 1 s on 4 vCPUs (AMD EPYC).", "Together these used 20 vCPU-minutes."]}}